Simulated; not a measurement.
{"material": "amorphous Ge₃₉Sb₂₇Se₃₄", "family": "infrared chalcogenide glasses", "design": {"base": "Se", "second": "Ge", "second_percent": 39, "third": "Sb", "third_percent": 27, "fourth": null, "fourth_percent": 0}, "nominal_atomic_percent": {"Ge": 39.0, "Sb": 27.0, "Se": 34.0}, "method": "One cell of this glass, which learned potentials quenched from the melt and DFT then relaxed. One cell's values scatter about the glass's. The melts were cooled under a load, which was chosen to bring six trial glasses near their measured densities. So fast a quench leaves more disorder than a real glass has, and the composition may really crystallise or unmix. The cells were relaxed in r²SCAN+rVV10 at one k-point, without spin, first by VASP and then more tightly by our DFT code, which moved this cell's atoms by up to 0.03 Å. The density, the neighbours, the spectrum and HSE06's levels are our DFT code's, of the cells as it left them. The moduli, the formation energy and any dielectric constant are VASP's, of the cells as VASP had left them. A cell counts as relaxed if no force is over 0.15 eV/Å. A learned potential proposes how the ions follow a strain or a field, and directions in which it slides are pinned. That can leave one cell's modulus a fifth too high. The moduli are Voigt's averages, an upper bound. Neighbours are counted within 0.4 Å of the sum of their covalent radii but not across four-membered rings, and their means are over the atoms. The mean bond length averages each kind of bond's median. The formation energy is from the elements' crystals and molecules, whose runs had their own cutoff and k-meshes, with no correction. The electrons' responses are plain r²SCAN's. The spectrum is our DFT code's, of independent electrons on a 2×2×2 mesh, with the empty bands raised by HSE06's shift. Tauc's line is fitted where α is 100,000 to 400,000 per cm. The index is at 1550 nm, from that spectrum alone. The index leaves out the defects' absorption, below the Tauc gap or under 0.25 eV in r²SCAN. A nearly gapless cell's index can be a fifth from the others'. In plain r²SCAN this cell's gap is 0.28 eV at Γ, but 0.04 eV on the spectrum's mesh, so a gap at Γ overstates its band gap.", "check_against_measurements": {"summary": "Against measurements on chalcogenide films and glasses, this method's mean error, and its root-mean-square error in a change, were: density 3% low and 4% (32 cases, and 1 with no value); Young's modulus 14% low and 20% (32 cases); index 7% high and 11% (18 cases); dielectric constant κ 4% high and 24% (8 cases, and 2 with no value); Tauc gap 22% low and 29% (27 cases). Over amorphous materials of all sorts, they were 1% high and 2% for 50 bond lengths, and 1% high and 13% for 53 coordination numbers. Between like materials the Tauc gap did no better than predicting no change. There were too few cases to judge dielectric constant κ. No formation energy or thermal conductivity was compared. The check didn't have our DFT code's relaxation, spectra and levels, so the errors with those are untested.", "properties": {"density": {"bar": "met", "least_change_taken_as_resolved": "10%"}, "Young's modulus": {"bar": "missed, with an error in a change of 20%, against a bar of 13% and 44% for predicting no change", "least_change_taken_as_resolved": "22%"}, "refractive index": {"bar": "missed, with an error in a change of 11%, against a bar of 3.5% and 22% for predicting no change", "least_change_taken_as_resolved": "13%"}, "mean bond length": {"bar": "missed, with an error in a change of 2.7% among films, against a bar of 2% and 22% for predicting no change", "least_change_taken_as_resolved": "4%"}, "mean coordination number": {"bar": "missed, with an error in a change of 13% (15% among films), against a bar of 10% and 69% for predicting no change", "least_change_taken_as_resolved": "17%"}}, "failed": {"Tauc gap, between like materials": "an error in a change of 29%, against a bar of 9% and 24% for predicting no change"}}, "atoms_in_the_cell": {"Ge": 38, "Sb": 26, "Se": 33}, "density_g_per_cm3": 5.269, "youngs_modulus_gpa": null, "mean_coordination": 3.196, "mean_bond_length_angstrom": 2.579, "formation_energy_ev_per_atom": -0.033, "refractive_index": null, "tauc_gap_ev": 0.532, "bulk_modulus_gpa": null, "shear_modulus_gpa": null, "hse06_gap_between_levels_at_gamma_ev": 0.462, "failures": ["It gave no response to a field. As VASP had left it, its gap in r²SCAN is under 0.25 eV on the spectrum's finer mesh, which is too narrow for a finite field, and its response is left out."], "structure_from_the_learned_potential": {"cubic_cell_side_angstrom": 13.883, "positions_angstrom": {"Ge": [[9.779, 2.183, 7.971], [12.518, 8.367, 1.72], [8.742, 5.896, 7.38], [1.29, 7.525, 3.846], [0.718, 8.869, 11.761], [3.693, 10.416, 9.393], [10.535, 7.289, 8.312], [4.846, 10.828, 12.943], [7.124, 10.002, 8.552], [8.231, 7.06, 5.263], [4.834, 7.148, 3.596], [8.671, 3.602, 4.191], [12.909, 1.146, 10.509], [12.002, 2.417, 4.162], [9.788, 3.956, 6.331], [8.013, 1.907, 12.782], [1.021, 12.199, 1.23], [4.376, 3.152, 12.136], [13.24, 12.962, 4.75], [11.365, 0.303, 7.685], [7.667, 1.029, 8.028], [7.105, 0.23, 5.804], [1.435, 13.036, 7.693], [4.041, 5.707, 5.548], [4.892, 6.417, 7.759], [8.957, 12.545, 5.312], [10.135, 12.152, 8.768], [4.006, 2.56, 7.518], [9.024, 10.781, 7.068], [6.153, 2.732, 8.815], [9.814, 8.18, 10.486], [3.386, 0.274, 6.605], [11.865, 0.988, 0.905], [5.517, 8.706, 7.189], [1.102, 6.627, 1.606], [6.009, 3.945, 1.503], [11.083, 0.176, 5.245], [13.144, 6.868, 11.239]], "Sb": [[0.809, 7.512, 7.636], [13.844, 2.891, 12.386], [0.599, 2.921, 2.993], [0.778, 1.109, 0.72], [6.859, 5.334, 9.22], [7.491, 10.845, 12.349], [6.882, 1.76, 3.581], [10.828, 6.9, 12.604], [13.394, 10.772, 10.148], [1.584, 0.657, 4.502], [8.136, 9.315, 0.876], [3.504, 8.798, 11.564], [4.904, 6.394, 0.675], [7.195, 8.438, 10.781], [1.971, 3.814, 8.799], [9.11, 0.269, 2.348], [1.367, 5.527, 5.621], [12.689, 5.814, 8.829], [4.936, 13.199, 1.428], [13.571, 12.932, 12.064], [2.852, 6.492, 9.443], [10.921, 9.523, 13.819], [13.806, 1.329, 7.993], [10.235, 1.335, 11.319], [11.102, 9.206, 6.546], [8.23, 13.351, 10.129]], "Se": [[11.196, 13.096, 13.119], [2.613, 12.602, 3.097], [2.595, 2.215, 10.807], [4.91, 10.566, 1.454], [3.369, 9.77, 7.105], [5.108, 12.774, 5.695], [11.462, 3.126, 13.347], [0.869, 5.359, 12.072], [8.343, 11.77, 3.162], [0.828, 8.86, 0.398], [4.755, 5.417, 11.881], [7.48, 7.129, 13.582], [4.663, 3.392, 5.353], [4.36, 2.377, 0.481], [3.175, 8.921, 3.92], [5.674, 11.774, 9.357], [10.423, 3.344, 2.614], [7.616, 5.617, 3.477], [3.884, 13.047, 12.955], [7.966, 3.956, 0.011], [0.321, 11.38, 6.335], [6.425, 8.698, 4.905], [2.113, 12.189, 9.859], [12.088, 4.204, 5.826], [6.059, 1.745, 11.115], [9.843, 3.545, 9.924], [7.598, 13.731, 0.166], [13.369, 9.052, 3.871], [12.709, 5.968, 1.565], [2.589, 4.912, 1.27], [10.693, 10.499, 10.636], [10.213, 8.004, 4.446], [12.81, 12.18, 2.541]]}}, "structure_relaxed_by_dft": {"cubic_cell_side_angstrom": 13.905, "positions_angstrom": {"Ge": [[9.811, 2.399, 7.907], [12.522, 8.273, 1.882], [8.783, 6.017, 7.358], [1.32, 7.287, 3.882], [0.461, 9.343, 12.02], [3.671, 10.541, 9.502], [10.564, 7.414, 8.329], [4.681, 10.739, 13.007], [7.267, 10.1, 8.646], [8.218, 7.146, 5.238], [4.844, 7.123, 3.636], [8.566, 3.64, 4.161], [13.063, 1.318, 10.571], [11.932, 2.421, 3.938], [9.815, 4.106, 6.219], [8.065, 1.878, 12.759], [0.889, 12.034, 1.37], [4.414, 3.039, 12.183], [13.248, 12.959, 4.809], [11.433, 0.641, 7.473], [7.788, 1.085, 8.044], [7.203, 0.321, 5.795], [1.434, 13.117, 7.756], [4.165, 5.724, 5.648], [4.983, 6.54, 7.822], [8.989, 12.593, 5.265], [10.606, 12.486, 8.521], [4.025, 2.576, 7.63], [9.184, 10.979, 7.139], [6.208, 2.737, 8.867], [9.752, 8.007, 10.603], [3.423, 0.302, 6.663], [11.92, 0.855, 0.813], [5.613, 8.847, 7.242], [1.093, 6.477, 1.585], [6.067, 3.949, 1.458], [11.104, 0.276, 5.095], [13.198, 7.159, 11.286]], "Sb": [[0.867, 7.5, 7.589], [0.092, 3.032, 12.471], [0.589, 2.679, 2.823], [0.784, 0.799, 0.684], [6.952, 5.364, 9.228], [7.303, 10.851, 12.36], [6.843, 1.73, 3.54], [10.935, 6.764, 12.687], [12.487, 10.973, 9.725], [1.603, 0.59, 4.509], [8.169, 9.315, 0.795], [3.259, 8.883, 11.613], [4.8, 6.287, 0.581], [7.107, 8.368, 10.878], [1.974, 3.922, 8.846], [9.152, 0.338, 2.348], [1.519, 5.373, 5.765], [12.722, 5.978, 8.932], [4.845, 12.959, 1.606], [13.452, 12.787, 11.748], [2.903, 6.573, 9.479], [10.989, 9.454, 13.781], [13.865, 1.453, 8.011], [10.33, 1.475, 11.293], [11.129, 9.296, 6.515], [8.607, 13.365, 10.012]], "Se": [[11.148, 13.101, 12.986], [2.553, 12.459, 3.194], [2.668, 2.16, 10.779], [4.768, 10.352, 1.479], [3.436, 9.873, 7.207], [5.213, 12.856, 5.804], [11.559, 3.077, 13.377], [0.929, 5.519, 11.825], [8.412, 11.805, 3.103], [0.855, 8.745, 0.588], [4.808, 5.311, 11.879], [7.437, 7.17, 13.449], [5.007, 3.456, 5.605], [4.483, 2.304, 0.52], [3.104, 8.79, 4.055], [5.733, 11.801, 9.537], [10.245, 3.33, 2.488], [7.568, 5.701, 3.456], [3.851, 13.027, 13.131], [7.991, 3.961, 13.752], [0.242, 11.422, 6.488], [6.421, 8.782, 4.906], [2.037, 12.278, 9.904], [12.107, 4.194, 5.6], [6.127, 1.632, 11.141], [9.912, 3.688, 9.907], [7.69, 13.778, 0.153], [13.493, 8.888, 4.034], [12.727, 5.819, 1.667], [2.603, 4.757, 1.168], [10.298, 10.333, 11.028], [10.217, 8.048, 4.43], [12.719, 11.936, 2.746]]}}, "structure_as_vasp_had_left_it": {"cubic_cell_side_angstrom": 13.916, "positions_angstrom": {"Ge": [[9.817, 2.393, 7.915], [12.516, 8.286, 1.894], [8.783, 6.021, 7.368], [1.318, 7.302, 3.885], [0.45, 9.351, 12.019], [3.674, 10.546, 9.505], [10.573, 7.411, 8.339], [4.678, 10.755, 13.01], [7.27, 10.104, 8.647], [8.225, 7.149, 5.242], [4.843, 7.128, 3.633], [8.573, 3.638, 4.165], [13.071, 1.328, 10.569], [11.951, 2.427, 3.946], [9.819, 4.107, 6.229], [8.065, 1.872, 12.775], [0.9, 12.059, 1.351], [4.414, 3.04, 12.196], [13.262, 12.963, 4.804], [11.444, 0.634, 7.476], [7.791, 1.075, 8.055], [7.208, 0.314, 5.799], [1.436, 13.119, 7.754], [4.165, 5.726, 5.65], [4.985, 6.541, 7.829], [8.994, 12.593, 5.272], [10.627, 12.486, 8.537], [4.027, 2.569, 7.631], [9.201, 10.979, 7.151], [6.209, 2.733, 8.877], [9.759, 8.006, 10.616], [3.43, 0.291, 6.661], [11.938, 0.865, 0.823], [5.616, 8.85, 7.241], [1.089, 6.493, 1.583], [6.068, 3.959, 1.469], [11.113, 0.271, 5.092], [13.2, 7.158, 11.301]], "Sb": [[0.864, 7.514, 7.606], [0.094, 3.042, 12.471], [0.608, 2.703, 2.831], [0.8, 0.826, 0.679], [6.954, 5.367, 9.249], [7.307, 10.867, 12.36], [6.844, 1.726, 3.539], [10.934, 6.76, 12.711], [12.515, 10.97, 9.749], [1.609, 0.59, 4.508], [8.164, 9.328, 0.798], [3.257, 8.886, 11.621], [4.813, 6.307, 0.584], [7.108, 8.373, 10.878], [1.965, 3.92, 8.838], [9.165, 0.333, 2.356], [1.512, 5.382, 5.775], [12.732, 5.967, 8.945], [4.858, 12.991, 1.595], [13.477, 12.811, 11.759], [2.902, 6.571, 9.499], [10.991, 9.466, 13.79], [13.883, 1.454, 8.004], [10.338, 1.473, 11.31], [11.154, 9.295, 6.524], [8.614, 13.361, 10.027]], "Se": [[11.17, 13.114, 13.004], [2.567, 12.475, 3.186], [2.663, 2.166, 10.79], [4.771, 10.373, 1.473], [3.435, 9.875, 7.206], [5.22, 12.851, 5.8], [11.565, 3.086, 13.378], [0.945, 5.536, 11.838], [8.408, 11.81, 3.108], [0.845, 8.762, 0.588], [4.814, 5.314, 11.888], [7.435, 7.175, 13.461], [5.0, 3.452, 5.599], [4.479, 2.313, 0.53], [3.109, 8.805, 4.057], [5.738, 11.812, 9.537], [10.256, 3.326, 2.491], [7.576, 5.703, 3.455], [3.848, 13.046, 13.132], [7.994, 3.96, 13.768], [0.241, 11.423, 6.487], [6.429, 8.789, 4.902], [2.036, 12.284, 9.908], [12.113, 4.206, 5.609], [6.123, 1.624, 11.156], [9.915, 3.686, 9.917], [7.693, 13.777, 0.157], [13.503, 8.91, 4.041], [12.732, 5.827, 1.676], [2.602, 4.77, 1.169], [10.312, 10.335, 11.043], [10.23, 8.05, 4.435], [12.737, 11.947, 2.733]]}}, "electronic_dielectric_constant": null, "notes_on_the_results": {"why_null": "Values of refractive_index that aren't known to be sound are left out. Values of youngs_modulus_gpa, bulk_modulus_gpa and shear_modulus_gpa that aren't known to be sound are left out."}, "run_times": ["melt and quench on a learned NEP in LAMMPS, and an anneal on PET-MAD-S 1.6, 6 runs (97 to 103 atoms): 1,399 to 1,545 s each on 4 vCPUs (AMD EPYC).", "r²SCAN+rVV10 relaxation in our DFT code, 6 runs (97 to 103 atoms): 58 to 213 s each on 8 vCPUs (AMD EPYC, Intel Xeon).", "r²SCAN optical spectrum and HSE06 levels in our DFT code, 6 runs (97 to 103 atoms): 119 to 164 s each on 16 vCPUs (AMD EPYC, Intel Xeon)."]}